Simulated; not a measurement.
{"formula": "InAl7N8", "space_group": "Cm", "property": "a dopant's or impurity's charge states, levels and formation energy", "of": {"defect": "Ba on In's site"}, "series": ["Guests on In's site in InAl7N8 (Cm)", "Ba on In's site in different crystals"], "results": {"r²SCAN": {"method": {"name": "r²SCAN supercell at one k-point, searched from several starting structures in PBEsol, with more supplied afterwards, corrected for its size, and set against HSE06's band edges, with the energies of the states that are stable or nearly so from a larger supercell of 128 atoms", "program": "VASP 6.6.1 for the supercells and the alignment of the band edges, and our DFT code for the host's permittivities, gap in HSE06 and competing phases, with our own scripts for the search, the relaxations and the size correction", "known_error": "As it's run here, 23 levels of single acceptors were 0.20 eV from measured ones on average, or 48% of their mean depth, and mostly too deep. It gave no value for 1 more, which may be the harder ones. The tests of the method as it's run here weren't blind: the calculation, and our rules for which values count, were refined after results on those cases had been seen, though nothing was fitted to them. With earlier builds and no larger supercell, a blind test missed our pass mark on 15 acceptors, whose depths were 0.20 eV from measured ones on average (75% of the mean depth), and mostly too large. Localised holes have come out as much as 0.8 eV too deep, which for Zn in Ga₂O₃ was 108% of the measured depth. Formation energies were checked only for 8 interstitial 3d metals in Si, and were 0.43 eV (16%) from measured ones on average, and mostly too low.", "formation_energies": "They are VASP's, all raised by 0.02 eV, which is our DFT code's difference from it on single points at a charge of −1, each with its own elements. That is because VASP's PAW files here are lighter."}, "values": {"host_band_gap_in_HSE06_eV": 4.53, "stable_charges": [3, 1, 0, -1], "transition_levels": [{"charges": "+3/+1", "above_valence_band_eV": 0.45, "below_conduction_band_eV": 4.08}, {"charges": "+1/0", "above_valence_band_eV": null, "below_conduction_band_eV": null}, {"charges": "0/-1", "rests_on": "the carrier's orbital in the distorted cell without it, which avoids self-interaction", "above_valence_band_eV": 2.02, "below_conduction_band_eV": 2.51, "kind": "hole localised at the defect"}], "formation_energy_with_fermi_level_at_valence_band_top_eV": {"+3": 4.77, "+1": 5.68, "0": 6.83, "-1": 8.85}, "formation_energy_with_fermi_level_in_mid_gap_eV": 6.59, "growth_for_these_energies": {"chemical_potentials_from_elements_at_0_K_eV": {"Ba": -2.6, "In": 0.0}, "in_equilibrium_with": ["the phases into which the crystal would decompose, in its place", "elemental In", "solid InN from the Materials Project", "solid BaIn₇ (structure by analogy)"]}, "unpaired_electrons": {"+3": 2, "+1": 2, "0": 1, "-1": 0}, "capture_of_a_carrier": {"charge_before": 0, "captures": "electron", "zero_phonon_line_eV": 2.51, "relaxation_energy_eV": 0.72, "mean_phonon_energy_meV": 66, "huang_rhys_factor": 10.9, "classical_barrier_to_nonradiative_capture_eV": 1.11, "emission_peak_if_radiative_eV": 1.79, "emission_width_at_300_K_eV": 0.55}}, "bader_charges": {"method": "Bader's partition of r²SCAN's density in our DFT code, on VASP's structures and spins, in units of e. They are usually much smaller than formal charges.", "by_the_cell's_charge": {"+3": {"guest": 1.43, "atom_that_it_replaces": 1.54, "nearest_neighbours": [{"element": "N", "count": 4, "mean_charge": -1.79, "in_the_perfect_crystal": -2.27}]}, "+1": {"guest": 1.35, "atom_that_it_replaces": 1.54, "nearest_neighbours": [{"element": "N", "count": 4, "mean_charge": -2.07, "in_the_perfect_crystal": -2.27}]}, "−1": {"guest": 1.24, "atom_that_it_replaces": 1.54, "nearest_neighbours": [{"element": "N", "count": 4, "mean_charge": -2.38, "in_the_perfect_crystal": -2.27}]}}}, "second_code": {"method": "Our DFT code repeated the stable states in r²SCAN as single points on VASP's structures and spins, with its own PAW files and its own energies of the elements. It then searched each for a lower electronic state, with the spin free and the atoms held. The structures, the band edges, any change in a larger supercell and any hydrogen-like estimate are taken from the first calculation, so those aren't checked. For a localised carrier only the closed shell at its structure was repeated, since its energy is taken from that.", "levels_above_valence_band": {"(+3/+1)": {"VASP_eV": 0.45, "dft_eV": 0.45, "difference_as_percent_of_the_gap": 0.1}, "(0/−1)": {"VASP_eV": 2.02, "dft_eV": 2.01, "difference_as_percent_of_the_gap": -0.2}}, "formation_energy_from_the_elements_in_mid_gap": {"VASP_eV": 3.97, "dft_eV": 3.99, "difference_as_percent": 0.6}, "search_by_charge": {"+3": "It found no state more than 0.05 eV lower.", "+1": "It found no state more than 0.05 eV lower.", "−1": "It found no state more than 0.05 eV lower."}}}, "HSE06": {"method": {"name": "HSE06 supercell at one k-point, with the atoms relaxed from where r²SCAN left them after a search in PBEsol, and from the structures that were supplied afterwards, and corrected for its size, with r²SCAN's changes of energy in a larger supercell of 128 atoms", "program": "Our DFT code, after the semilocal runs in VASP 6.6.1, with our own scripts for the search, the relaxations and the size correction", "known_error": "As it's run here, 22 levels of single acceptors were 0.12 eV from measured ones on average, or 29% of their mean depth. It gave no value for 2 more, which may be the harder ones. The tests of the method as it's run here weren't blind: the calculation, and our rules for which values count, were refined after results on those cases had been seen, though nothing was fitted to them. It usually binds a localised hole less deeply than the study in r²SCAN does."}, "values": {"host_band_gap_eV": 4.54, "stable_charges": [3, 1, 0, -1], "transition_levels": [{"charges": "+3/+1", "above_valence_band_eV": 0.25, "below_conduction_band_eV": 4.29}, {"charges": "+1/0", "above_valence_band_eV": 1.05, "below_conduction_band_eV": 3.49}, {"charges": "0/-1", "above_valence_band_eV": 1.75, "below_conduction_band_eV": 2.79}], "capture_of_a_carrier": {"charge_before": 0, "captures": "electron", "zero_phonon_line_eV": 2.79, "relaxation_energy_eV": 0.8, "mean_phonon_energy_meV": 65, "huang_rhys_factor": 12.2, "classical_barrier_to_nonradiative_capture_eV": 1.24, "emission_peak_if_radiative_eV": 1.99, "emission_width_at_300_K_eV": 0.58}}}, "DD-RSH-CAM": {"method": {"name": "DD-RSH-CAM supercell at one k-point, with the atoms relaxed from where r²SCAN left them after a search in PBEsol, and from the structures that were supplied afterwards, and corrected for its size, with r²SCAN's changes of energy in a larger supercell of 128 atoms", "program": "Our DFT code, after the semilocal runs in VASP 6.6.1, with our own scripts for the search, the relaxations and the size correction", "known_error": "As it's run here, 20 levels of single acceptors were 0.53 eV from measured ones on average, or 122% of their mean depth, and mostly too deep. We count that as a miss. It gave no value for 4 more, which may be the harder ones. The tests of the method as it's run here weren't blind: the calculation, and our rules for which values count, were refined after results on those cases had been seen, though nothing was fitted to them. Localised holes have come out over 1 eV too deep, which for Li in MgO is over 150% of the measured depth."}, "values": {"host_band_gap_eV": 5.22, "stable_charges": [3, 1, 0, -1], "transition_levels": [{"charges": "+3/+1", "above_valence_band_eV": 0.84, "below_conduction_band_eV": 4.38}, {"charges": "+1/0", "above_valence_band_eV": 1.67, "below_conduction_band_eV": 3.54}, {"charges": "0/-1", "above_valence_band_eV": 2.38, "below_conduction_band_eV": 2.84}], "capture_of_a_carrier": {"charge_before": 0, "captures": "electron", "zero_phonon_line_eV": 2.84, "relaxation_energy_eV": 0.85, "mean_phonon_energy_meV": 66, "huang_rhys_factor": 12.8, "classical_barrier_to_nonradiative_capture_eV": 1.17, "emission_peak_if_radiative_eV": 1.99, "emission_width_at_300_K_eV": 0.6}}}}, "agreement": "The functionals r²SCAN, HSE06 and DD-RSH-CAM agree that this defect can turn positive (a donor level) or negative (an acceptor level), and that it is stable at a charge of +3, +1, 0 and −1. A level counts here however deep it is, and needn't dope the crystal. Of the levels that can be compared, (+3/+1) differs most: r²SCAN, HSE06 and DD-RSH-CAM put it 10%, 6% and 16% of the way up their gaps, and differ by 10% of the gap. Levels that aren't settled in r²SCAN are left out of this comparison, and may differ more. These results aren't independent: they share the structures that were supplied, the hybrids otherwise start from r²SCAN's structures and spins, or from each other's, and try no other charge, and r²SCAN takes HSE06's band edges.", "formation_energy_from_the_elements_in_mid_gap": {"about": "The guest comes from its element at 0 K, and any atom that it replaces returns to its own, so no compound limits their chemical potentials. The Fermi level is in the middle of HSE06's gap, and each method has its own lowest charge there. The elements have r²SCAN's structures and magnetic orders in each method, but for weak moments and moves worth under 0.05 eV, and any change that r²SCAN found in a larger supercell is added in each. Unless it's noted otherwise, the r²SCAN and rev-vdW-DF2 values are VASP's, shifted by our DFT code's difference from it on single points in r²SCAN. The HSE06 value comes from the same code and supercells as its levels, with no dispersion forces. The rev-vdW-DF2 value comes from single points in VASP on r²SCAN's structures and spins, at each charge within 0.5 eV of the lowest in r²SCAN. HSE06's and rev-vdW-DF2's formation energies haven't been checked against measurements.", "r²SCAN": {"program": "VASP, shifted towards our DFT code", "charge": -1, "energy_eV": 3.99}, "HSE06": {"program": "our DFT code", "charge": -1, "energy_eV": 3.83, "by_charge_with_fermi_level_at_valence_band_top_eV": {"+3": 2.79, "+1": 3.3, "0": 4.34, "−1": 6.1}}, "rev-vdW-DF2": {"program": "VASP, shifted towards our DFT code", "charge": -1, "energy_eV": 3.49}, "agreement": {"on_the_sign": "they agree", "spread_eV": 0.5, "spread_as_percent_of_the_mean_size": 13}}, "explaining_quantities": {"about": "These are for the first supercell, and the charges that came out stable, except those whose energy is only an estimate. Each functional relaxes from the last one's structure, and stops once it's predicted to gain under 8 meV more (16 in r²SCAN, after its first step), so distances may be a few hundredths of an Å off its own minimum, or still the last one's. One k-point can split bonds that should be equal, by as much as 6% for a soft centre in a narrow gap, and so a splitting of that size doesn't show a real distortion. A guest's move off its site may be false too. Orbitals are Kohn–Sham ones at the supercell's one k-point, which misses the band edges, and count from that functional's own valence-band top with no correction for the cell's charge, so they aren't transition levels. The nearest atoms needn't all be bonded.", "host_band_edges_on_r²SCAN's_structure_with_the_mean_potentials_aligned": {"r²SCAN": {"valence_band_top_eV": 0.0, "conduction_band_bottom_eV": 3.81}, "HSE06": {"valence_band_top_eV": -0.63, "conduction_band_bottom_eV": 3.9}}, "host_static_permittivity_in_r²SCAN_principal_values": [8.3, 8.3, 9.5], "r²SCAN": {"moments_and_shares": "within VASP's atomic spheres", "nearest_atoms_of_the_replaced_atom_Å": {"N": [2.08, 2.08, 2.09, 2.11]}, "by_charge": {"+3": {"no_atom_moved_in_this_functional": true, "nearest_atoms_Å": {"N": [2.35, 2.37, 2.37, 2.39]}, "guest_off_its_site_Å": 0.05, "largest_move_of_a_host_atom_Å": 0.3, "the_cell's_moment_μB": 2, "moment_on_the_guest_μB": 0.1, "highest_filled_orbital": {"eV": -0.24, "percent_on_the_guest": 0}, "lowest_empty_orbital": {"eV": 0.83, "percent_on_the_guest": 9}}, "+1": {"nearest_atoms_Å": {"N": [2.33, 2.33, 2.37, 2.38]}, "guest_off_its_site_Å": 0.25, "largest_move_of_a_host_atom_Å": 0.35, "the_cell's_moment_μB": 2, "moment_on_the_guest_μB": 0.12, "highest_filled_orbital": {"eV": 0.49, "percent_on_the_guest": 7}, "lowest_empty_orbital": {"eV": 1.16, "percent_on_the_guest": 12}}, "0": {"nearest_atoms_Å": {"N": [2.32, 2.36, 2.36, 2.44]}, "guest_off_its_site_Å": 0.22, "largest_move_of_a_host_atom_Å": 0.39, "percent_of_the_trapped_carrier_on_the_guest": 14}, "-1": {"nearest_atoms_Å": {"N": [2.37, 2.37, 2.38, 2.48]}, "guest_off_its_site_Å": 0.15, "largest_move_of_a_host_atom_Å": 0.51, "the_cell's_moment_μB": 0, "highest_filled_orbital": {"eV": 0.92, "percent_on_the_guest": 11}, "lowest_empty_orbital": {"eV": 4.85, "percent_on_the_guest": 1}}}}, "HSE06": {"moments_and_shares": "Hirshfeld's and Voronoi's, in our DFT code", "nearest_atoms_of_the_replaced_atom_Å": {"N": [2.08, 2.08, 2.08, 2.11]}, "by_charge": {"+3": {"nearest_atoms_Å": {"N": [2.34, 2.36, 2.36, 2.4]}, "guest_off_its_site_Å": 0.05, "largest_move_of_a_host_atom_Å": 0.3, "the_cell's_moment_μB": 2, "moment_on_the_guest_μB": 0.22, "highest_filled_orbital": {"eV": -0.22, "percent_on_the_guest": 0}, "lowest_empty_orbital": {"eV": 1.72, "percent_on_the_guest": 8}}, "+1": {"nearest_atoms_Å": {"N": [2.34, 2.34, 2.35, 2.42]}, "guest_off_its_site_Å": 0.21, "largest_move_of_a_host_atom_Å": 0.36, "the_cell's_moment_μB": 2, "moment_on_the_guest_μB": 0.21, "highest_filled_orbital": {"eV": 0.42, "percent_on_the_guest": 6}, "lowest_empty_orbital": {"eV": 2.0, "percent_on_the_guest": 10}}, "0": {"nearest_atoms_Å": {"N": [2.33, 2.36, 2.36, 2.43]}, "guest_off_its_site_Å": 0.23, "largest_move_of_a_host_atom_Å": 0.43, "the_cell's_moment_μB": 1, "moment_on_the_guest_μB": 0.11, "highest_filled_orbital": {"eV": 0.6, "percent_on_the_guest": 9}, "lowest_empty_orbital": {"eV": 2.38, "percent_on_the_guest": 11}}, "-1": {"nearest_atoms_Å": {"N": [2.37, 2.37, 2.38, 2.45]}, "guest_off_its_site_Å": 0.18, "largest_move_of_a_host_atom_Å": 0.52, "the_cell's_moment_μB": 0, "highest_filled_orbital": {"eV": 0.89, "percent_on_the_guest": 9}, "lowest_empty_orbital": {"eV": 5.61, "percent_on_the_guest": 1}}}}, "DD-RSH-CAM": {"moments_and_shares": "Hirshfeld's and Voronoi's, in our DFT code", "nearest_atoms_of_the_replaced_atom_Å": {"N": [2.08, 2.08, 2.08, 2.11]}, "by_charge": {"+3": {"nearest_atoms_Å": {"N": [2.33, 2.35, 2.35, 2.39]}, "guest_off_its_site_Å": 0.04, "largest_move_of_a_host_atom_Å": 0.29, "the_cell's_moment_μB": 2, "moment_on_the_guest_μB": 0.22, "highest_filled_orbital": {"eV": -0.23, "percent_on_the_guest": 0}, "lowest_empty_orbital": {"eV": 2.88, "percent_on_the_guest": 9}}, "+1": {"nearest_atoms_Å": {"N": [2.34, 2.34, 2.36, 2.42]}, "guest_off_its_site_Å": 0.2, "largest_move_of_a_host_atom_Å": 0.36, "the_cell's_moment_μB": 2, "moment_on_the_guest_μB": 0.21, "highest_filled_orbital": {"eV": 0.4, "percent_on_the_guest": 7}, "lowest_empty_orbital": {"eV": 3.2, "percent_on_the_guest": 10}}, "0": {"nearest_atoms_Å": {"N": [2.33, 2.37, 2.37, 2.44]}, "guest_off_its_site_Å": 0.22, "largest_move_of_a_host_atom_Å": 0.42, "the_cell's_moment_μB": 1, "moment_on_the_guest_μB": 0.11, "highest_filled_orbital": {"eV": 0.6, "percent_on_the_guest": 9}, "lowest_empty_orbital": {"eV": 3.6, "percent_on_the_guest": 12}}, "-1": {"nearest_atoms_Å": {"N": [2.37, 2.37, 2.38, 2.45]}, "guest_off_its_site_Å": 0.17, "largest_move_of_a_host_atom_Å": 0.51, "the_cell's_moment_μB": 0, "highest_filled_orbital": {"eV": 0.89, "percent_on_the_guest": 9}, "lowest_empty_orbital": {"eV": 6.38, "percent_on_the_guest": 1}}}}}, "structure": {"host": {"relaxed_in": "r²SCAN", "relaxed_by": "our DFT code", "cell": {"a": 10.17, "b": 6.315, "c": 7.464, "beta": 132.77}, "sites": [["In", "2a", 0, 0, 0], ["Al", "2a", 0.0872, 0, 0.6678], ["Al", "2a", 0.5008, 0, 0.0076], ["Al", "2a", 0.5767, 0, 0.6676], ["Al", "4b", 0.2497, 0.2528, 0.5039], ["Al", "4b", 0.3373, 0.2498, 0.1753], ["N", "2a", 0.2086, 0, 0.0022], ["N", "2a", 0.277, 0, 0.6695], ["N", "2a", 0.6919, 0, 0.0059], ["N", "2a", 0.7506, 0, 0.6437], ["N", "4b", 0.0273, 0.2674, 0.1858], ["N", "4b", 0.439, 0.2528, 0.5054]], "starting_structure": "an ordered model of a disordered alloy, made by putting other elements into a structure from the Materials Project or the Crystallography Open Database and relaxing it with the learned potential PET-OMat"}, "defect_in_r²SCAN": {"supercell_vectors_Å": [[-5.07, 6.315, 5.478], [5.07, 6.315, -5.478], [-5.1, 6.315, -5.481]], "the_16_nearest_atoms_from_the_guest_by_charge_Å": {"+3": [["N", -0.86, 0.0, -2.18], ["N", -0.77, -1.89, 1.2], ["N", -0.77, 1.89, 1.2], ["N", 2.39, 0.0, 0.08], ["N", -3.11, 0.0, 0.08], ["Al", -0.03, -1.63, -2.74], ["Al", -0.03, 1.63, -2.74], ["Al", 2.65, 0.0, -1.85], ["Al", -0.03, -3.24, 0.07], ["Al", -0.03, 3.24, 0.07], ["Al", 2.6, -1.65, 1.07], ["Al", 2.6, 1.65, 1.07], ["Al", -2.67, -1.61, 1.05], ["Al", -2.67, 1.61, 1.05], ["Al", -2.76, 0.0, -1.83], ["Al", 0.0, 1.6, 2.91]], "+1": [["N", -0.87, -1.73, 1.29], ["N", -0.92, 0.23, -2.13], ["N", -0.74, 1.94, 1.14], ["N", 2.36, 0.24, 0.11], ["Al", -0.07, -1.4, -2.7], ["Al", -0.08, -3.04, 0.14], ["Al", 2.59, -1.36, 1.09], ["Al", 2.61, 0.23, -1.74], ["N", -3.21, 0.21, 0.14], ["Al", -0.07, 1.86, -2.66], ["Al", -2.74, -1.39, 1.1], ["Al", -0.05, -1.39, 2.96], ["Al", 2.54, 1.82, 1.08], ["Al", -2.82, 0.22, -1.75], ["Al", -2.58, 1.81, 1.08], ["Al", -0.1, 3.36, 0.18]], "0": [["N", -0.98, 0.0, -2.1], ["N", -0.8, 1.79, 1.31], ["N", -0.8, -1.79, 1.31], ["N", 2.43, 0.0, 0.23], ["Al", -0.11, -1.62, -2.6], ["Al", -0.11, 1.63, -2.6], ["Al", 2.6, 0.0, -1.63], ["Al", -0.13, -3.17, 0.29], ["Al", -0.13, 3.17, 0.29], ["Al", 2.55, -1.59, 1.2], ["Al", 2.55, 1.59, 1.2], ["N", -3.24, 0.0, 0.24], ["Al", -2.86, 0.0, -1.64], ["Al", -2.63, -1.59, 1.19], ["Al", -2.63, 1.59, 1.19], ["Al", -0.11, 1.62, 2.98]], "-1": [["N", -0.91, -1.84, 1.17], ["N", -0.91, 1.84, 1.17], ["N", -1.02, 0.0, -2.15], ["N", 2.48, 0.0, 0.04], ["Al", 2.54, 0.0, -1.82], ["Al", -0.21, -1.55, -2.73], ["Al", -0.21, 1.55, -2.73], ["Al", 2.51, -1.6, 1.03], ["Al", 2.51, 1.6, 1.03], ["Al", -0.21, -3.17, 0.12], ["Al", -0.21, 3.17, 0.12], ["Al", -0.19, -1.64, 2.82], ["Al", -0.19, 1.64, 2.82], ["Al", -2.72, -1.59, 1.02], ["Al", -2.72, 1.59, 1.02], ["N", -3.34, 0.0, 0.08]]}}}, "notes": {"on all the methods": ["Charges from +3 to −1 were calculated, in a supercell of 64 atoms whose images lie 9.8 Å apart. There, at one mean-value k-point, away from Γ, VASP relaxed 81 defect structures with PBEsol, and then, with r²SCAN, the best at each charge that the defect held. A relaxation stops, often at its first step in the second functional, once it is predicted to gain under 4 meV more in the first or 8 meV in the second (16 after its first step), and that gain is counted. One that runs out of steps may have up to 50 meV left. The size correction (after Kumagai and Oba) uses a static permittivity of 8.3 to 9.5 by axis. Of the structures in PBEsol, 40 began from random distortions, at charges of +3, +1, 0 and −1. Where PBEsol left other forms near the best there, the lowest few were relaxed in r²SCAN too. Last, five in PBEsol began from the best structure of a nearby charge. That stage found no clearly lower state that is counted. Since the first supercell's size can decide between close structures, one more of them, at a charge of +1, was relaxed in r²SCAN in a larger one too. For the charge +1 such a structure lies 0.13 eV (3% of HSE06's gap) below the earlier choice there, and about level with it in the first supercell. It takes that one's place in both cells, in another spin that lowers it further in the first. Unless it was supplied later, a structure that was replaced didn't go on to the hybrids, in which it could be the lower. After all that, one more structure was supplied, since other runs of ours suggested a lower state or a further stable charge. At +3 there was one that we had relaxed from one of this search's own, whose holes were spread in PBEsol. That one was relaxed in r²SCAN in the first supercell and, if it was sound there, in the larger one, which decides. That lowered r²SCAN's own state by 0.93 eV at +3. No such find was supplied at other charges, whose changes in the larger supercell stay as they were.", "Only the nearest neighbours are listed, so longer bonds may be left out.", "Every value leaves out spin–orbit coupling, which in r²SCAN hardly changes the host's gap.", "The host was relaxed with its symmetry kept. On a coarser k-mesh that both codes took, VASP's gap with the supercell's PAW files differs from our DFT code's in HSE06 by −0.011 eV (−0.2%), and in DD-RSH-CAM by −0.041 eV (−0.8%). The conduction-band bottom is set by our DFT code's gap, so depths below it from VASP's cells would change by as much against VASP's own.", "DD-RSH-CAM's share of exact exchange comes from the electronic permittivity in r²SCAN, and wasn't made self-consistent. Fitted to the screening in the random-phase approximation on r²SCAN's bands, its inverse range is 1.43 Å⁻¹.", "The search can still miss a lower structure. In 91 settled defects of a random sample, twelve further random starting structures at each charge that they held lowered the least energy at some Fermi level by over 0.1 eV in 11, in r²SCAN's first supercell. The median of those falls was 0.4 eV (17% of the gap), and the largest 1.9 eV. Counting unstable charges too, 27 of 424 states fell by over 0.1 eV. This record's values include no such further random structures.", "To scale any error here, 0.1 eV is 2.2% of this crystal's gap in HSE06. The tests and other runs of ours that the methods' notes cite mostly used earlier builds of the programs."], "on r²SCAN": ["Aligned by the mean electrostatic potential, HSE06's valence-band top lies 0.63 eV below r²SCAN's, and its conduction-band bottom 0.09 eV above r²SCAN's, whose gap is 3.81 eV with the supercell's settings. Unless it is said below, a deep level stays put while those edges move, so its depth changes by that edge's shift.", "With r²SCAN, VASP also relaxed the states that are stable or nearly so in a larger supercell, of 128 atoms whose images lie 12.0 Å apart, and corrected them likewise. That changed their energies by −0.07 eV at +3, +0.37 eV at +2, +0.05 eV at +1, +0.05 eV at 0, +0.06 eV at 0 with the hole trapped and +0.06 eV at −1. The results include those changes, while the structures and the relaxation that follows a capture are the first cell's. Any other charge takes the change of the nearest one that was repeated without a trapped carrier, or of that one's earlier structure where the larger cell chose another. Counting from the valence-band top, and with the structures that the larger cell chose, the first cell alone gave (+3/+1) at 0.39 eV; (+1/0) unsettled at 1.14 eV; (0/−1) at 2.02 eV.", "The level (+3/+1) takes more than one electron at once (negative U), and there the charge +2 lies 1.48 eV higher. The level (+1/0) isn't settled, since if the localised hole comes out too deep, it comes out too near the valence band. The crossing (+1/−1) doesn't depend on that, and lies 1.59 eV above the valence-band top. At the level (0/−1) the hole is localised on a single N (one with 3 Al and 1 Ba neighbours). Its energy is taken from the orbital that it empties, in the distorted cell with that orbital filled, since r²SCAN would spread it out, and moves with the valence-band top from r²SCAN to HSE06.", "At a charge of −1, it has 4 N at 2.37 to 2.48 Å, where In had 4 N at 2.08 to 2.11 Å. At a charge of +1, with two unpaired electrons and 65% of the atoms' spin on two N, it has 4 N at 2.33 to 2.38 Å, where In had 4 N at 2.08 to 2.11 Å, and lies 0.3 Å off the site. At a charge of +3, with two unpaired electrons and 73% of the atoms' spin on four N, it has 4 N at 2.35 to 2.39 Å, where In had 4 N at 2.08 to 2.11 Å. At a charge of 0 the defect has the localised hole. 61% of its orbital is on one N, with 14% on one Ba nearby. The N's 3 bonds to Al, of 1.84 Å, lengthen by 0.08 Å, and its bond to Ba, of 2.38 Å, shortens by 0.06 Å.", "By these energies the crystal can't form from N₂ at 1000 K and 1 bar (−1.03 eV for N), so, of the growths that its competing phases allow, the one that needs the least of that gas is taken, whether or not it is the best. These energies put the crystal 45 meV per atom above its competing phases of other formulas, so it is taken as level with them, which narrows the chemical potentials' range or fixes them.", "At a charge of 0 the defect can capture an electron from the conduction-band bottom, which frees 2.51 eV. The atoms then move, by 2.4 amu^½ Å in mass-weighted distance, and give 0.72 eV to phonons, so the emission peaks at 1.79 eV. Of that relaxation, 0.24 eV is the correction for the cell's size, mostly for the ions' polarisation beyond it. The motion and its forces are only those within the cell. By the forces that set off that motion, the phonons' mean energy is 66 meV, and so the Huang–Rhys factor is 11. That makes the band 0.51 eV wide at half its height in the cold, and 0.55 eV at 300 K. The two states' parabolas cross 1.1 eV up, which is the classical barrier to capture without light. Any error in HSE06's gap passes into these energies. Stiff modes rule the phonons' mean energy, so the Huang–Rhys factor is a lower bound. In our tests of an earlier version of this method in GaN, emission peaks were 0.15 to 0.9 eV too low, or 4 to 26% of its gap.", "These numbers aren't settled, and are only for information. Counted from the valence-band top, the runs put the level (+1/0) at 1.15 eV.", "With the Fermi level at the valence-band top, the formation energy is 6.71 eV at a charge of +2. By these runs that charge is never stable.", "The supercell's shape and volume were held, and the strain around this Ba reaches its images, so the formation energies may be too high or too low.", "The size correction reaches 2.3 eV in the first supercell, so the energy at a charge of +3 is less sure. The level (+3/+1) lies inside r²SCAN's own valence band, and would leave the gap if it moved with that edge to HSE06's. HSE06 often makes so wide a gap too narrow, by a few tenths of an eV or, in the widest, by over 2 eV, so levels may lie further from one edge or both than is given, and one just inside the true gap may be missed. The edges' error also passes into the formation energies of charged states, and of those with a shallow or localised carrier.", "The chemical potentials rest on energies at 0 K in r²SCAN, by our DFT code, of the elements, the host and any competing phases, each relaxed within its symmetry and searched for lower magnetic states in small cells. Those phases were picked from lists of known and predicted crystals by earlier calculations and learned potentials' estimates, so one may have been missed. Unmeasured cells that seem to be only the host with a little of the guest weren't counted.", "The potentials depend on a compound of which our lists have no measured structure. If it isn't really so stable, the defect would usually cost less."], "on HSE06": ["Our DFT code then relaxed the perfect cell and eight of the defect's structures in HSE06, on the same lattice. The perfect cell's atoms moved by up to 0.01 Å, which gained 0.01 eV, and the defect's structures were given the same moves beforehand. The valence-band top and the gap of 4.54 eV are HSE06's by our DFT code for the crystal's own cell, whose atoms were relaxed likewise, but on a k-mesh and with its symmetry kept. That widened the gap by 0.01 eV.", "At each structure's end our DFT code searched for a lower electronic state, with the net spin free. The atoms were held in that search, so it can miss a state that is lower only once they have moved. For the states that count it found none more than 0.03 eV lower.", "Last, this hybrid relaxed the defect straight from each supplied structure. At +3 that gave the state that counts, whose gain on relaxing is from there.", "With r²SCAN, VASP also relaxed the states that are stable or nearly so in a larger supercell, of 128 atoms whose images lie 12.0 Å apart, and corrected them likewise. That changed their energies by −0.07 eV at +3, +0.37 eV at +2, +0.05 eV at +1, +0.06 eV at 0 and +0.06 eV at −1. HSE06 wasn't run in that cell, and its energies at those charges are given the same changes. Any other charge takes the change of the nearest one that was repeated without a trapped carrier, or of that one's earlier structure where the larger cell chose another. Where its own hole is spread and not trapped, that state takes the change of the one without it.", "As the Fermi level rises through the gap, the defect's charge goes from +3 to +1, then 0, then −1. (+3/+1) lies 0.25 eV above the valence-band top and 4.29 eV below the conduction-band bottom. It takes more than one electron at once (negative U), and there the charge +2 lies 1.03 eV higher. (+1/0) lies 1.05 eV above the valence-band top and 3.49 eV below the conduction-band bottom. (0/−1) lies 1.75 eV above the valence-band top and 2.79 eV below the conduction-band bottom.", "Counting from the valence-band top, the study from r²SCAN's energies, in HSE06's gap of 4.53 eV on r²SCAN's structure, has (+3/+1) at 0.45 eV; (+1/0) unsettled at 1.15 eV; (0/−1) at 2.02 eV. That study's energy at a charge of 0 isn't plain r²SCAN's, whose self-interaction tends to spread a carrier. The trapped hole's energy is taken from its orbital, as calculated in the same structure without that carrier.", "At a charge of −1, it has 4 N at 2.37 to 2.45 Å, where In had 4 N at 2.07 to 2.10 Å. At a charge of 0, with one unpaired electron and 63% of the atoms' spin on one N, it has 4 N at 2.33 to 2.43 Å, where In had 4 N at 2.07 to 2.10 Å. At a charge of +1, with two unpaired electrons and 65% of the atoms' spin on two N, it has 4 N at 2.34 to 2.42 Å, where In had 4 N at 2.07 to 2.10 Å. At a charge of +3, with two unpaired electrons and 71% of the atoms' spin on four N, it has 4 N at 2.34 to 2.40 Å, where In had 4 N at 2.07 to 2.10 Å.", "The defect's own relaxation in HSE06 gained 0.01 eV at +3, 0.03 eV at +2, 0.04 eV at +1, 0.04 eV at 0 and 0.00 eV at −1. With self-interaction taken out, the study in r²SCAN traps a hole 2.02 eV from the valence-band top, at a charge of 0. Methods can differ by half an eV or more on such a carrier, even on one structure.", "At a charge of 0 the defect can capture an electron from the conduction-band bottom, which frees 2.79 eV. The atoms then move, by 2.7 amu^½ Å in mass-weighted distance, and give 0.80 eV to phonons, so the emission peaks at 1.99 eV. Of that relaxation, 0.23 eV is the correction for the cell's size, mostly for the ions' polarisation beyond it. The motion and its forces are only those within the cell. By the forces that set off that motion, the phonons' mean energy is 65 meV, and so the Huang–Rhys factor is 12. That makes the band 0.54 eV wide at half its height in the cold, and 0.58 eV at 300 K. The two states' parabolas cross 1.2 eV up, which is the classical barrier to capture without light. Any error in HSE06's gap passes into these energies. Stiff modes rule the phonons' mean energy, so the Huang–Rhys factor is a lower bound. This hybrid's light, as it's calculated here, wasn't checked against measurement.", "That near the valence-band top, and at so high a charge, (+3/+1) may not lie in the gap at all, given the error of the correction for the cell's size.", "HSE06 often makes so wide a gap too narrow, by a few tenths of an eV or, in the widest, by over 2 eV, so levels may lie further from one edge or both than is given, and one just inside the true gap may be missed.", "The search can miss holes that are trapped on separate anions, and the hybrid was given a further start for them only where its notes say so, on one choice of atoms. So a state with several holes may lie lower than any here, by some tenths of an eV or more, which would move or add levels on the valence band's side."], "on DD-RSH-CAM": ["Our DFT code then relaxed the perfect cell and eight of the defect's structures in DD-RSH-CAM, on the same lattice. The perfect cell's atoms moved by up to 0.01 Å, which gained 0.01 eV, and the defect's structures were given the same moves beforehand. The valence-band top and the gap of 5.22 eV are DD-RSH-CAM's by our DFT code for the crystal's own cell, whose atoms were relaxed likewise, but on a k-mesh and with its symmetry kept. That widened the gap by 0.01 eV. DD-RSH-CAM's share of exact exchange falls from 100% at short range to 22% at long range, which is the inverse of the crystal's electronic permittivity, and is half way between at 0.3 Å.", "At each structure's end our DFT code searched for a lower electronic state, with the net spin free. The atoms were held in that search, so it can miss a state that is lower only once they have moved. For the states that count it found none more than 0.03 eV lower.", "Last, this hybrid relaxed the defect straight from each supplied structure. At +3 that gave the state that counts, whose gain on relaxing is from there.", "With r²SCAN, VASP also relaxed the states that are stable or nearly so in a larger supercell, of 128 atoms whose images lie 12.0 Å apart, and corrected them likewise. That changed their energies by −0.07 eV at +3, +0.37 eV at +2, +0.05 eV at +1, +0.06 eV at 0 and +0.06 eV at −1. DD-RSH-CAM wasn't run in that cell, and its energies at those charges are given the same changes. Any other charge takes the change of the nearest one that was repeated without a trapped carrier, or of that one's earlier structure where the larger cell chose another. Where its own hole is spread and not trapped, that state takes the change of the one without it.", "As the Fermi level rises through the gap, the defect's charge goes from +3 to +1, then 0, then −1. (+3/+1) lies 0.84 eV above the valence-band top and 4.38 eV below the conduction-band bottom. It takes more than one electron at once (negative U), and there the charge +2 lies 1.14 eV higher. (+1/0) lies 1.67 eV above the valence-band top and 3.54 eV below the conduction-band bottom. (0/−1) lies 2.38 eV above the valence-band top and 2.84 eV below the conduction-band bottom.", "Counting from the valence-band top, the study from r²SCAN's energies, in HSE06's gap of 4.5 eV, has (+3/+1) at 0.45 eV; (+1/0) unsettled at 1.15 eV; (0/−1) at 2.02 eV. That puts (+3/+1) 4.08 eV and (0/−1) 2.51 eV below HSE06's conduction-band bottom. That study's energy at a charge of 0 isn't plain r²SCAN's, whose self-interaction tends to spread a carrier. The trapped hole's energy is taken from its orbital, as calculated in the same structure without that carrier.", "At a charge of −1, it has 4 N at 2.37 to 2.45 Å, where In had 4 N at 2.07 to 2.11 Å. At a charge of 0, with one unpaired electron and 67% of the atoms' spin on one N, it has 4 N at 2.33 to 2.44 Å, where In had 4 N at 2.07 to 2.11 Å. At a charge of +1, with two unpaired electrons and 68% of the atoms' spin on two N, it has 4 N at 2.34 to 2.42 Å, where In had 4 N at 2.07 to 2.11 Å. At a charge of +3, with two unpaired electrons and 74% of the atoms' spin on four N, it has 4 N at 2.33 to 2.39 Å, where In had 4 N at 2.07 to 2.11 Å.", "The defect's own relaxation in DD-RSH-CAM gained 0.03 eV at +3, 0.05 eV at +2, 0.06 eV at +1, 0.05 eV at 0 and 0.01 eV at −1. With self-interaction taken out, the study in r²SCAN traps a hole 2.02 eV from the valence-band top, at a charge of 0. Methods can differ by half an eV or more on such a carrier, even on one structure.", "At a charge of 0 the defect can capture an electron from the conduction-band bottom, which frees 2.84 eV. The atoms then move, by 2.6 amu^½ Å in mass-weighted distance, and give 0.85 eV to phonons, so the emission peaks at 1.99 eV. Of that relaxation, 0.23 eV is the correction for the cell's size, mostly for the ions' polarisation beyond it. The motion and its forces are only those within the cell. By the forces that set off that motion, the phonons' mean energy is 66 meV, and so the Huang–Rhys factor is 13. That makes the band 0.56 eV wide at half its height in the cold, and 0.60 eV at 300 K. The two states' parabolas cross 1.2 eV up, which is the classical barrier to capture without light. Any error in DD-RSH-CAM's gap passes into these energies. Stiff modes rule the phonons' mean energy, so the Huang–Rhys factor is a lower bound. This hybrid's light, as it's calculated here, wasn't checked against measurement.", "The search can miss holes that are trapped on separate anions, and the hybrid was given a further start for them only where its notes say so, on one choice of atoms. So a state with several holes may lie lower than any here, by some tenths of an eV or more, which would move or add levels on the valence band's side."]}, "run_times": ["HSE06 single point, with a search for lower states, in our DFT code, 2 runs (64 atoms): 69 to 89 s each on 8 vCPUs (AMD EPYC).", "HSE06 relaxation, with a search for lower states, in our DFT code, 9 runs (64 atoms): 68 to 954 s each on 8 vCPUs (AMD EPYC, Intel Xeon).", "HSE06 band edges of the host in our DFT code (16 atoms): 20 s on 16 vCPUs (AMD EPYC).", "HSE06 relaxation of the host's own cell in our DFT code (16 atoms): 82 s on 8 vCPUs (Intel Xeon).", "HSE06 band edges of the host in our DFT code (16 atoms): 69 s on 8 vCPUs (Intel Xeon).", "DD-RSH-CAM single point, with a search for lower states, in our DFT code, 2 runs (64 atoms): 78 to 201 s each on 8 vCPUs (AMD EPYC).", "DD-RSH-CAM relaxation, with a search for lower states, in our DFT code, 9 runs (64 atoms): 85 to 2,554 s each on 8 vCPUs (AMD EPYC, Intel Xeon).", "DD-RSH-CAM band edges of the host in our DFT code (16 atoms): 29 s on 16 vCPUs (AMD EPYC).", "DD-RSH-CAM relaxation of the host's own cell in our DFT code (16 atoms): 123 s on 8 vCPUs (Intel Xeon).", "DD-RSH-CAM band edges of the host in our DFT code (16 atoms): 55 s on 8 vCPUs (Intel Xeon).", "HSE06 single point of a reference in our DFT code, 2 runs (1 atoms): 24 to 30 s each on 8 vCPUs (AMD EPYC).", "r²SCAN single point, with a search for lower states, in our DFT code, 5 runs (64 atoms): 17 to 103 s each on 8 vCPUs (AMD EPYC).", "r²SCAN single point of a reference in our DFT code, 2 runs (1 atoms): 4 to 5 s each on 8 vCPUs (AMD EPYC)."]}